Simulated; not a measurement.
{"formula": "Sc4GeTe3", "space_group": "Cmmm", "property": "phonon spectrum", "method": {"name": "harmonic phonons by finite displacements in r²SCAN", "program": "The DFT code for the forces and phonopy 4.13 for the interpolation, with our own scripts for the force constants and sums", "known_error": "In our tests on crystals that r²SCAN makes metals without moments, the entropy at 298 K was typically 2% from the measured one and at worst 13% too low (13 crystals), the highest optical frequency at Γ, without any longitudinal shift, typically 4% and at worst 14% (14), and the zone's boundary wasn't tested."}, "notes": ["The force constants are from frozen waves at 6 distinct wavevectors, on a superlattice that is at least 8 Å across.", "The electrons are smeared by 0.15 eV, which weakens any anomaly that comes from the Fermi surface.", "On a superlattice under 10 Å across the displacements may be off by 5% or more, since it has few of the long waves on which they rest.", "The sums over the modes are given whether or not the crystal survives to each temperature, and leave out anharmonicity, thermal expansion and the electrons' part.", "The k-points can move a metal's low modes far: in our tests a denser mesh raised one by half in one metal, and made a large imaginary one real in another.", "An instability that the Fermi surface causes between the calculated wavevectors could be missed, as could a weak one to a uniform strain.", "The Debye temperature is that of a Debye spectrum with the same mean frequency, and can lie far from the usual one, which rests on the sound waves.", "The dispersion's lines are in the reciprocal axes of the conventional cell, and run from Γ up to the wave that doubles the primitive cell. A point with * is interpolated, which is least sure for the lowest branches, and can make a real mode imaginary. On a superlattice under 10 Å across, a low mode with * can be off by half or more, as one was in our test of HfVGe.", "Wavevectors q are in the reciprocal axes of the conventional cell. After ≡ comes the shortest equivalent one.", "The values leave out spin–orbit coupling."], "values": {"has_imaginary_modes": false, "highest_frequency_cm-1": 236, "optical_frequencies_at_gamma_cm-1": [70, 70, 73, 102, 105, 111, 123, 143, 145, 159, 174, 174, 183, 215, 216, 216, 219, 222, 224, 228, 234], "frequencies_at_zone_boundary_cm-1": {"q = (1, 0, 0) ≡ (0, 1, 0)": [50, 53, 57, 59, 71, 72, 106, 107, 123, 123, 128, 140, 152, 164, 177, 178, 188, 199, 215, 222, 224, 224, 228, 229], "q = (1, 0, 1/2)": [52, 58, 68, 70, 83, 86, 101, 109, 117, 125, 144, 147, 166, 168, 176, 186, 208, 208, 211, 214, 218, 224, 226, 232], "q = (0, 0, 1/2)": [61, 65, 69, 75, 85, 90, 110, 116, 117, 132, 135, 136, 160, 170, 175, 182, 187, 194, 205, 214, 218, 224, 227, 228], "q = (1/2, 1/2, 0)": [69, 70, 73, 73, 89, 94, 96, 96, 101, 105, 107, 117, 160, 164, 182, 204, 208, 208, 208, 216, 224, 225, 226, 236], "q = (1/2, 1/2, 1/2)": [83, 88, 89, 90, 95, 99, 100, 101, 103, 109, 117, 122, 162, 166, 184, 201, 203, 204, 205, 212, 216, 219, 226, 232]}, "dispersion_cm-1": {"(ζ, 0, 0)": {"ζ = 0": [0, 0, 0, 70, 70, 73, 102, 105, 111, 123, 143, 145, 159, 173, 174, 183, 215, 216, 216, 219, 222, 224, 228, 234], "ζ = 1/4*": [18, 35, 47, 72, 77, 82, 98, 100, 108, 111, 133, 140, 160, 174, 184, 194, 199, 215, 216, 220, 224, 226, 227, 235], "ζ = 1/2*": [38, 67, 72, 81, 87, 87, 92, 96, 96, 107, 116, 135, 160, 172, 182, 192, 207, 210, 210, 217, 224, 226, 227, 235], "ζ = 3/4*": [56, 64, 64, 64, 73, 80, 94, 109, 113, 115, 123, 136, 156, 165, 189, 190, 190, 192, 220, 222, 222, 223, 227, 232], "ζ = 1": [50, 53, 57, 59, 71, 72, 106, 107, 123, 123, 128, 140, 152, 164, 177, 178, 188, 199, 215, 222, 224, 224, 228, 229]}, "(0, ζ, 0)": {"ζ = 0": [0, 0, 0, 70, 70, 73, 102, 105, 111, 123, 143, 145, 159, 173, 174, 183, 215, 216, 216, 219, 222, 224, 228, 234], "ζ = 1/4*": [16, 16, 37, 69, 69, 81, 100, 105, 107, 123, 138, 144, 158, 171, 176, 182, 209, 215, 218, 219, 221, 224, 228, 235], "ζ = 1/2*": [31, 32, 66, 67, 71, 92, 96, 101, 105, 123, 131, 141, 155, 165, 178, 181, 202, 211, 215, 220, 221, 225, 226, 234], "ζ = 3/4*": [44, 44, 61, 62, 79, 80, 97, 106, 117, 123, 129, 140, 153, 163, 178, 179, 196, 200, 215, 221, 223, 225, 228, 230], "ζ = 1": [50, 53, 57, 59, 71, 72, 106, 107, 123, 123, 128, 140, 152, 164, 177, 178, 188, 199, 215, 222, 224, 224, 228, 229]}, "(0, 0, ζ)": {"ζ = 0": [0, 0, 0, 70, 70, 73, 102, 105, 111, 123, 143, 145, 159, 173, 174, 183, 215, 216, 216, 219, 222, 224, 228, 234], "ζ = 1/8*": [23, 35, 47, 74, 77, 79, 101, 106, 108, 112, 133, 139, 162, 173, 181, 192, 207, 214, 215, 217, 220, 223, 229, 233], "ζ = 1/4*": [44, 68, 76, 86, 92, 93, 94, 96, 100, 113, 118, 133, 164, 170, 191, 195, 204, 204, 207, 211, 214, 224, 230, 231], "ζ = 3/8*": [60, 71, 73, 79, 90, 93, 96, 110, 116, 119, 128, 132, 162, 172, 185, 188, 191, 194, 207, 212, 216, 226, 227, 229], "ζ = 1/2": [61, 65, 69, 75, 85, 90, 110, 116, 117, 132, 135, 136, 160, 170, 175, 182, 187, 194, 205, 214, 218, 224, 227, 228]}}, "density_of_states": {"bin_width_cm-1": 20, "percent_of_modes": [0, 1, 3, 10, 15, 12, 8, 1, 8, 11, 16, 14]}, "mean_frequency_cm-1": 149, "mean_frequency_by_element_cm-1": {"Sc": 173, "Ge": 168, "Te": 109}, "debye_temperature_of_the_mean_frequency_K": 285, "widest_gap_cm-1": 0, "zero_point_energy_meV_per_atom": 27.6, "vibrational_free_energy_meV_per_atom": {"50 K": 27, "100 K": 23, "200 K": 1, "298 K": -31, "600 K": -174, "1000 K": -423}, "vibrational_entropy_J_per_K_mol_atoms": {"50 K": 4.1, "100 K": 13.0, "200 K": 27.0, "298 K": 36.2, "600 K": 53.2, "1000 K": 65.8}, "isochoric_heat_capacity_J_per_K_mol_atoms": {"50 K": 8.4, "100 K": 17.1, "200 K": 22.4, "298 K": 23.8, "600 K": 24.6, "1000 K": 24.8}, "isochoric_specific_heat_at_298_K_J_per_g_K": 0.299, "mean_on_site_force_constant_N_per_m": {"Sc": 87, "Ge": 138, "Te": 105}, "rms_displacement_along_one_axis_at_298_K_Å": {"Sc": 0.099, "Ge": 0.086, "Te": 0.088}, "rms_displacement_along_one_axis_at_0_K_Å": {"Sc": 0.05, "Ge": 0.041, "Te": 0.038}, "rms_displacement_by_axis_at_298_K_Å": {"Sc": {"a": 0.097, "b": 0.1, "c": 0.099}, "Ge": {"a": 0.086, "b": 0.09, "c": 0.082}, "Te": {"a": 0.087, "b": 0.089, "c": 0.088}}}, "structure": {"cell": {"a": 8.271, "b": 11.621, "c": 4.076}, "sites": [["Sc", "4g", 0.2794, 0, 0], ["Sc", "4j", 0, 0.2689, 0.5], ["Ge", "2c", 0.5, 0, 0.5], ["Te", "2d", 0, 0, 0.5], ["Te", "4e", 0.25, 0.25, 0]], "relaxed_in": "r²SCAN", "starting_structure": "a calculated one from the Alexandria database"}, "ground_state": {"method": "r²SCAN", "program": "dft", "energy_above_hull_meV_per_atom": 15, "magnetic_order": "none"}, "notes_on_the_results": {"notes": ["The zone's boundary is listed only where a wave doubles the cell. The softest mode there has 78% of its kinetic energy on Te and 22% on Sc, and moves the atoms mostly along a. Te moves furthest.", "The spectrum has no gap wider than 6 cm⁻¹."]}, "run_times": {"this_property": ["r²SCAN single point, 27 runs: from 22 s (8 atoms, 432 k-points) to 5.8 min (16 atoms, 6×6×6 k-mesh) on 4 vCPUs, summing to 67 min.", "r²SCAN single point, 12 runs: from 28 s (8 atoms, 432 k-points) to 1.9 min (16 atoms, 216 k-points) on 16 vCPUs, summing to 9.9 min.", "r²SCAN single point, 3 runs (16 atoms, 216 k-points): 4 s each on one H100 GPU, summing to 12 s.", "phonopy, phonon spectrum and thermal properties from given force constants (8 atoms): 3 s on 4 vCPUs (AMD EPYC).", "phonopy, phonon density of states from given force constants (8 atoms): 2 s on 4 vCPUs (AMD EPYC).", "phonopy, phonon dispersion from given force constants (8 atoms): 3 s on 4 vCPUs (AMD EPYC).", "Together these used 7.1 vCPU-hours and 12 s of an H100."]}}